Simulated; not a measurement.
{"material": "amorphous Ba₃₄Ti₇Te₅₉ oxide", "nominal_atomic_percent": {"Ba": 12.78, "O": 62.41, "Te": 22.18, "Ti": 2.63}, "how_its_cells_were_made": "The learned potential PET-MAD-S 1.6 cooled 6 melts of about 100 atoms (starting temperature 3100 to 4200 K) at 69 to 93 K/ps, with its pressure corrected to DFT's, to 45% of their starting temperature, and then to 300 K in a few ps. VASP, in r²SCAN+rVV10 without spin, then relaxed each glass's atoms and volume at 0 K. Springs kept the hot anions from pairing. So fast a quench leaves more disorder than a real glass has, and the composition may really crystallise or unmix.", "cell": "Number 2 of 6. One cell's values scatter about the glass's.", "atoms_in_the_cell": {"Ba": 13, "O": 63, "Te": 23, "Ti": 2}, "structure": {"method": "A learned potential's quench, last relaxed in r²SCAN+rVV10 by our DFT code.", "cubic_cell_side_angstrom": 12.297, "positions_angstrom": {"Ba": [[10.87, 7.93, 5.42], [4.59, 3.42, 4.74], [9.67, 12.05, 4.65], [1.22, 7.25, 8.99], [10.99, 6.12, 12.26], [11.69, 10.47, 1.33], [11.72, 3.99, 5.61], [3.2, 0.17, 1.42], [1.09, 0.09, 10.3], [6.0, 4.83, 8.71], [5.57, 1.02, 10.52], [9.9, 9.75, 9.03], [9.04, 2.64, 11.18]], "O": [[1.83, 2.43, 5.81], [6.53, 8.07, 5.07], [3.74, 5.16, 2.5], [10.99, 1.48, 9.5], [0.43, 6.31, 6.32], [6.77, 5.63, 1.16], [1.42, 5.74, 0.94], [3.59, 11.78, 11.08], [8.64, 7.53, 0.31], [0.34, 3.25, 7.96], [10.7, 1.72, 1.51], [7.72, 5.56, 10.74], [11.74, 3.0, 11.66], [11.96, 11.45, 8.31], [5.58, 8.14, 7.43], [11.77, 1.33, 4.63], [5.13, 11.82, 8.48], [0.31, 8.18, 0.33], [7.25, 3.72, 6.48], [2.02, 9.9, 9.66], [12.12, 8.89, 7.61], [4.23, 3.35, 9.74], [7.2, 0.75, 3.73], [3.82, 10.42, 4.74], [1.74, 1.72, 3.09], [8.55, 8.19, 7.24], [11.63, 10.67, 5.63], [7.95, 0.11, 11.93], [6.75, 4.6, 3.73], [2.69, 7.41, 11.18], [0.45, 5.16, 10.25], [6.63, 2.91, 12.26], [9.4, 12.16, 7.6], [1.6, 8.73, 5.22], [10.01, 10.44, 11.62], [8.76, 6.95, 3.8], [7.58, 10.15, 10.24], [4.75, 1.91, 7.01], [2.59, 9.83, 0.21], [0.63, 0.56, 0.52], [5.38, 5.6, 6.25], [9.43, 4.5, 4.38], [3.06, 6.95, 7.01], [9.63, 2.48, 7.05], [1.39, 6.78, 3.5], [4.4, 0.8, 3.83], [11.48, 3.96, 2.82], [9.35, 4.25, 1.1], [3.47, 2.47, 0.03], [10.51, 7.11, 9.53], [8.5, 9.67, 4.85], [7.43, 2.47, 8.94], [10.15, 9.03, 2.87], [4.75, 4.92, 11.89], [10.25, 5.75, 6.95], [8.75, 11.5, 2.12], [1.51, 10.75, 3.07], [1.69, 2.72, 9.98], [2.21, 0.9, 8.06], [5.96, 11.94, 5.86], [2.46, 5.01, 4.93], [10.32, 4.29, 9.49], [5.95, 12.22, 1.48]], "Te": [[4.69, 7.29, 5.96], [2.08, 7.65, 0.63], [2.62, 9.41, 3.74], [7.16, 9.17, 6.51], [0.62, 10.43, 6.94], [9.5, 5.82, 8.63], [4.32, 0.08, 6.95], [7.66, 0.67, 1.67], [10.93, 0.95, 7.71], [9.74, 3.31, 2.64], [1.92, 5.06, 2.79], [8.17, 10.45, 11.96], [0.15, 2.31, 1.04], [3.09, 3.87, 11.14], [5.63, 4.06, 1.04], [7.08, 6.8, 11.95], [3.49, 9.9, 10.82], [2.21, 2.75, 7.88], [7.85, 5.37, 4.96], [1.29, 0.92, 4.7], [5.7, 11.79, 3.96], [7.75, 2.03, 7.15], [8.36, 8.69, 3.17]], "Ti": [[1.85, 6.66, 5.47], [12.14, 3.62, 9.85]]}}, "density": {"method": "The volume that VASP's r²SCAN+rVV10 gave after the learned potential's quench.", "known_error": "It was 4% from the measured density (root mean square) in 45 oxide glasses and dense films.", "g_per_cm3": 5.2}, "thermal_conductivity": {"method": "Calculated by the harmonic theory of Allen and Feldman, in r²SCAN+rVV10 without spin, by our plane-wave PAW DFT code. That relaxed the cell's atoms again at its volume, to 0.003 eV/Å, and found its force constants by perturbation theory, at 500 eV and Γ. They were interpolated to 4×4×4 wavevectors, with the long-ranged forces of the Born charges. A mode's diffusivity sums its couplings to the others by the heat flux, and we gave that sum's delta function a Gaussian's standard deviation of 0.76 meV, which is four spacings of the lower half of the modes. The modes have Bose–Einstein statistics, and the structure is frozen at every temperature. Anharmonicity, the long free paths of sound waves, any electrons' heat and a film's interfaces are left out.", "known_error": "It usually reads low, and it failed its check on films. For about 55 bulk oxide glasses at room temperature, it gave a median 0.8 of the measured value, and 0.65 to 1.1 for eight in ten. About a quarter of those were measured as diffusivities, which we multiplied by our own heat capacities. For 19 oxide and nitride films the median was 0.8 too, but that range was 0.5 to 1.6, and it predicted the changes between one laboratory's films no better than assuming none. In–Zn and In–Ga–Zn oxides read 0.45 to 0.75, and no oxide of Hf or Zr could be checked. Other temperatures are nearly unchecked, and the cold values can be much lower still, as Si₃N₄'s was at 100 K.", "at_300_k_w_per_m_k": 0.381, "along_x_y_and_z_at_300_k_w_per_m_k": [0.385, 0.351, 0.409], "by_temperature_w_per_m_k": {"100 K": 0.26, "150 K": 0.309, "200 K": 0.342, "250 K": 0.365, "300 K": 0.381, "400 K": 0.403, "500 K": 0.415, "600 K": 0.422}}, "dielectric_response": {"method": "Perturbation theory in r²SCAN+rVV10 by our DFT code, on a shifted 2×2×2 mesh, with the ions' part from the harmonic modes at Γ. One soft mode can dominate that part in a cell.", "known_error": "These weren't themselves checked against measurements. In 356 oxide cells both constants were a median 2% above those of a method in VASP, whose static constant erred by about 25% against measured oxides. That one was 1.6 to 1.8 times too high for five of nine films with much La or Zr, and only 0.4 to 0.6 of the four highest measured constants, those of Nb₂O₅, SrTa₂O₆, LaLuO₃ and a bismuth borate.", "electronic_dielectric_constant": 3.72, "static_dielectric_constant": 18.3, "mean_born_charges_e": {"Ba": 2.84, "O": -1.99, "Te": 3.49, "Ti": 4.21}}, "run_times": ["r²SCAN+rVV10 relaxation, perturbation theory with a field and Allen–Feldman sums in our DFT code (101 atoms): 815 s on 16 vCPUs (AMD EPYC)."]}